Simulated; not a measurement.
{"formula": "TiOS", "space_group": "P2_1/m", "property": "spin–orbit splittings at the band edges", "method": {"name": "r²SCAN with spin–orbit coupling", "program": "dft", "known_error": "In our tests on 11 semiconductors with no atom heavier than tellurium, r²SCAN's split-off energies were typically 5% under the measured ones (in Carrier and Wei, arXiv:cond-mat/0403409), while its gaps are usually too narrow, and its spin splittings have had only one test against measurement (Sakano et al., arXiv:1205.3005)."}, "notes": ["The bands, and so the gap, were made self-consistent with spin–orbit coupling, with no atom moved.", "The crystal has an inversion, which with time reversal keeps every level twofold, so no band's spins are split.", "Coordinates of k are in the reciprocal axes of the conventional cell."], "caution": "The crystal's structure or ground state is in some doubt; see the notes after the results.", "values": {"r²SCAN_gap_without_the_coupling_eV": 0.88, "r²SCAN_gap_with_the_coupling_eV": 0.88, "valence_top_at": "Γ", "conduction_bottom_at": "near k = (0.5, 0.33, −0.5)", "valence_spin_splitting_meV": 0, "valence_spin_splitting_coefficient_α_eV_Å": 0, "conduction_spin_splitting_meV": 0, "conduction_spin_splitting_coefficient_α_eV_Å": 0}, "structure": {"cell": {"a": 5.49, "b": 3.214, "c": 5.987, "beta": 110.87}, "sites": [["Ti", "2e", 0.2351, 0.25, 0.0095], ["O", "2e", 0.8459, 0.25, 0.8512], ["S", "2e", 0.6808, 0.25, 0.2657]], "relaxed_in": "r²SCAN+rVV10", "starting_structure": "a calculated one from the Alexandria database"}, "ground_state": {"method": "r²SCAN+rVV10", "program": "dft", "energy_above_hull_meV_per_atom": 101, "magnetic_order": "none"}, "notes_on_the_results": {"notes": ["Without the coupling, neither edge is a threefold level that lies clear of the other bands, so no split-off energy is given.", "The remaining notes are on the crystal's structure and ground state.", "Another structure of this formula, one built by analogy with a form of HfOS, in space group P2_13, lies 20 meV per atom below the crystal.", "At its size, the gap in r²SCAN+rVV10 is typically 20 to 40% too narrow, by our tests, and can be under half the real one."]}, "run_times": {"this_property": ["r²SCAN single point, 2 runs (6 atoms): 7 s (96 k-points) and 10 s (384 k-points) on 4 vCPUs (AMD EPYC).", "r²SCAN single point with band energies (6 atoms, 240 k-points, bands at 340 k-points): 6 s on 16 vCPUs (AMD EPYC).", "r²SCAN single point with band energies (6 atoms, 240 k-points, bands at 15 k-points): 7 s on 4 vCPUs (AMD EPYC).", "r²SCAN+SOC single point with band energies (6 atoms, 140 k-points, with a search for the band edges over many further k-points): 6 s on 16 vCPUs (AMD EPYC).", "Together these used 4.8 vCPU-minutes."]}}